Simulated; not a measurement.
{"formula": "BaMgBr4", "space_group": "I4_1/a", "property": "orbital make-up of the electronic states", "method": {"name": "r²SCAN+rVV10, with Löwdin's projections of the states", "program": "our DFT code", "known_error": "In our tests on 61 crystals, our DFT code and VASP agreed within 0.05 eV on a centre and 1 point on a share nine times in ten, but another choice of orbitals often changes a share by 10 to 60% of itself, and typically moves a centre by 0.1 eV, or by 0.3 for an early metal's d and 0.7 for a metal's p."}, "notes": ["Our DFT code projects the states on free atoms' orbitals, made orthogonal by Löwdin's method, and our own script averages over energy, so counts and shares are approximate.", "A shell's centre is the mean energy of the middle 80% of its filled states, over all its element's atoms, and its marks are the means around their 10% and 90% points. Its count includes its share of the bonds, so a formally empty shell has one too.", "Energies are from the valence-band top, and states are counted down to −17 eV. A shell may have gaps between its marks, so its centre is a mean and needn't be a level. Weight in a distant band can pull a mark far out, and the centre too.", "The shares of the highest filled and the lowest empty state are means over any states that are degenerate with them. Those within 0.3 eV can differ, since a flatter band nearby can outweigh that state.", "The empty d shell of Ba is projected on for the shares, and not for the counts.", "The d shell of Ba is wide enough to take in part of the neighbours' states, so its weight in the filled states can be too high.", "These states are calculated without spin–orbit coupling, which would split Ba 5p and Br 4p.", "The remaining notes are on the crystal's structure and ground state.", "The gap of a halide in r²SCAN+rVV10 is typically 25 to 35% too narrow, by our tests."], "caution": "Some of these results are doubtful; see the notes after them.", "structure": {"origin_choice": 2, "cell": {"a": 7.133, "c": 15.659}, "sites": [["Ba", "4a", 0, 0.25, 0.125], ["Mg", "4b", 0, 0.25, 0.625], ["Br", "16f", 0.1588, 0.0045, 0.2909]], "relaxed_in": "r²SCAN+rVV10", "starting_structure": "a calculated one from the Alexandria database"}, "values": {"filled_shells": {"Ba 5p": {"electrons_per_atom": 6.0, "centre_eV": -11.2, "lower_mark_eV": -11.6, "upper_mark_eV": -11.1}, "Br 4p": {"electrons_per_atom": 5.8, "centre_eV": -1.25, "lower_mark_eV": -2.4, "upper_mark_eV": -0.3}}, "shares_within_0.3_eV_of_the_valence_band_top_percent": {"Br 4p": 98, "Ba 5d": 1, "the rest": 1}, "shares_within_0.3_eV_of_the_conduction_band_bottom_percent": {"Br 4p": 5, "Ba 5d": 2, "the rest": 94}, "shares_of_the_highest_filled_state_percent": {"Br 4p": 99, "the rest": 1}, "shares_of_the_lowest_empty_state_percent": {"Br 4p": 2, "the rest": 98}}, "ground_state": {"method": "r²SCAN+rVV10", "program": "our DFT code", "energy_above_hull_meV_per_atom": 49, "magnetic_order": "none"}, "notes_on_the_results": {"notes": ["The highest energy at which Ba 5p holds most of the states is −11.04 eV, and the next band begins 7.90 eV above that.", "The rest of the states lies in shells that aren't named, such as most elements' outer s, or in no orbital, as between the atoms. At the conduction-band bottom it is so large that the named shells are a poor description. Most metals' empty p shells aren't projected on, so their neighbours' counts and shares take in part of that weight."]}, "run_times": {"this_property": ["Our DFT code, r²SCAN+rVV10 single point with density of states, 2 runs (12 atoms, 4×4×4 k-mesh, 9×9×9 k-mesh for the density of states): 19 to 43 s each on 16 vCPUs (Intel Xeon).", "Of these, the runs added for the analysis of the shells (methods run: r²SCAN+rVV10) used 5.1 vCPU-minutes.", "Of these, the runs added for the analysis of the band edges (methods run: r²SCAN+rVV10) used 11 vCPU-minutes.", "A calculation may also rest on runs that weren't added for it."]}}